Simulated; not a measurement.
{"formula": "SrGa2As2", "space_group": "P2/m", "property": "vacancy", "of": {"defect": "Ga vacancy", "site": ["Ga", "2n", 0.3932, 0.5, 0.7198], "charge": 0}, "method": {"name": "r²SCAN supercell, relaxed in a fixed cell", "program": "dft", "known_error": "In 25 pure metals the vacancy's energy was 0.3 eV from the measured one on average and up to 1.1 eV off, and five vacancies other than O's in compounds with a gap were 0.2 to 1.1 eV too low; no alloy or metallic compound was checked, and of magnetic compounds only two oxides, whose O vacancies were 0.3 and 0.9 eV too high."}, "notes": ["It is in a supercell of 60 atoms that repeats every 10.4 Å.", "In the compound the chemical potential of Ga is at most its element's, and wherever it is lower, the vacancy costs less by as much.", "This functional tends to spread holes that may really be localised, with a distortion and a deep level, and no starting structure was made to localise a single one.", "Only the neutral defect was calculated, though in a crystal with a gap a charged one may cost less.", "An element's sites are numbered in the order in which the structure lists them."], "caution": "Some of these results are doubtful; see the notes after them.", "values": {"formation_energy_with_its_atom_put_in_its_element_eV": 2.08, "the_same_with_no_atom_moved_eV": 2.55, "element_as": "α-Ga (space group Cmce)", "change_of_net_moment_muB": null}, "structure": {"cell": {"a": 9.621, "b": 4.056, "c": 12.559, "beta": 95.84}, "sites": [["Sr", "1a", 0, 0, 0], ["Sr", "1g", 0.5, 0, 0.5], ["Sr", "2n", 0.2011, 0.5, 0.2758], ["Ga", "2m", 0.1077, 0, 0.5633], ["Ga", "2m", 0.4, 0, 0.0533], ["Ga", "2n", 0.196, 0.5, 0.8238], ["Ga", "2n", 0.3932, 0.5, 0.7198], ["As", "2m", 0.0522, 0, 0.7576], ["As", "2m", 0.4504, 0, 0.2536], ["As", "2n", 0.244, 0.5, 0.0236], ["As", "2n", 0.2594, 0.5, 0.5343]], "relaxed_in": "r²SCAN", "starting_structure": "a calculated one from the Materials Project"}, "ground_state": {"method": "r²SCAN", "program": "dft", "energy_above_hull_meV_per_atom": 0, "magnetic_order": "none"}, "notes_on_the_results": {"notes": ["Of the sites that DFT relaxed, the cheapest is Ga4.", "Relaxing moves the nearest atoms: 1 Ga by 0.22 Å outwards; 3 As by between 0.06 Å inwards and 0.24 Å outwards.", "It has no moment in this cell, where both spins share an odd number of electrons equally, though a lone vacancy would have at least one unpaired. The crystal's gap in r²SCAN is 0.59 eV, and the vacancy leaves 1.0 holes in the valence band or near it. Electrons or holes crowd the band of so small a cell, and an estimate of that, 0.26 eV, has been taken off the energy. Even so, the vacancy's energy can lie 0.5 eV from a lone one's.", "A learned potential (PET-OMat) gave DFT its first guesses. It also pushed the atoms around this vacancy to look for other minima, and the lowest that it reached in that way led DFT to a higher form. 12 further starting structures for DFT, on three of the sites, had a new bond between two of the vacancy's anions, or one anion moved into the empty site. Those gave no clearly lower form. Also relaxed: Ga4 from a pushed guess, 0.08 eV higher (its largest move is As's 0.58 Å and its shortest new contact is As–Ga at 2.68 Å); Ga3 from the undistorted crystal, 0.08 eV higher (its largest move is As's 0.17 Å); Ga1 from its first guess, 0.09 eV higher (its largest move is Ga's 0.54 Å and its shortest new contact is Ga–Ga at 3.37 Å); Ga3 from its first guess, 0.09 eV higher; Ga2, 0.13 eV higher; Ga3 from a starting structure with an anion in the empty site, 1.21 eV higher; Ga4 from a starting structure with an anion in the empty site, 1.49 eV higher; Ga3 from a starting structure with an anion in the empty site, 1.55 eV higher; Ga1 from a starting structure with an anion in the empty site, 1.56 eV higher; Ga1 from a starting structure with an anion in the empty site, 1.70 eV higher.", "The remaining notes are on the crystal's structure and ground state.", "At its size, the gap in r²SCAN is typically 20 to 40% too narrow, by our tests, and can be under half the real one."]}, "run_times": {"this_property": ["The learned potential PET-OMat, relaxations of a supercell with a vacancy (59 atoms, 4 defect positions): 60 s on 16 vCPUs (AMD EPYC).", "r²SCAN relaxation in a fixed cell, 7 runs (59 atoms, 8 k-points): from 45 s (4 steps) to 1.7 min (7 steps) on 16 vCPUs (AMD EPYC), summing to 8.0 min.", "r²SCAN single point, 46 runs (59 atoms, 8 k-points): from 63 s to 8.7 min (spin-polarised) on 4 vCPUs, summing to 2.7 h.", "r²SCAN single point, 4 runs (59 atoms): from 54 s (8 k-points, spin-polarised) to 3.6 min (36 k-points) on 16 vCPUs, summing to 7.2 min.", "r²SCAN single point, 4 runs (59 atoms): from 5 s (8 k-points, spin-polarised) to 7 s (36 k-points) on one H100 GPU, summing to 24 s.", "r²SCAN single point, 2 runs (20 atoms): 18 s (24 k-points) and 51 s (108 k-points) on 4 vCPUs (Intel Xeon 6975P-C).", "r²SCAN relaxation in a fixed cell, 13 runs (59 atoms, 8 k-points): from 40 s (6 steps) to 2.5 min (spin-polarised, 6 steps) on 16 vCPUs, summing to 14 min.", "r²SCAN relaxation in a fixed cell, 5 runs (8 k-points): from 5 s (60 atoms, 5 steps) to 9 s (59 atoms, spin-polarised, 9 steps) on one H100 GPU, summing to 34 s.", "Together these used 19 vCPU-hours and 59 s of an H100.", "Its runs, timed or not, include those on the perfect crystal, but not any shared ones behind its element's energy."]}}